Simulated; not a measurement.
{"formula": "ZrSn", "space_group": "Pnma", "property": "Mössbauer parameters", "of": {"nucleus": "119Sn"}, "method": {"name": "r²SCAN", "program": "dft", "known_error": "In our tests its isomer shifts missed 27 measured ones by 0.12 mm/s on average, and its splittings were typically a quarter off, and too large for tin(II)."}, "notes": ["The parameters are for atoms at rest. Velocities are for the γ ray of 23.87 keV. The splitting has the sign of eQVzz, for the excited level's tabulated quadrupole moment Q of −132 mb (Stone, IAEA, INDC(NDS)-0833, 2021).", "The isomer shift is against CaSnO₃ or SnO₂, from the density at the nucleus by a straight line that is fitted to the measured shifts of 27 sites. How well it ranks similar crystals hasn't been tested.", "Spin–orbit coupling is left out, which can move the gradients at and beside Sn. In our tests it moved some heavy elements' by next to nothing, and Bi's in Bi₂Se₃ by over half.", "Where the asymmetry is near 1, the signs and Vzz's axis say little."], "structure": {"cell": {"a": 7.45, "b": 4.302, "c": 5.74}, "sites": [["Zr", "4c", 0.1813, 0.25, 0.1409], ["Sn", "4c", 0.0485, 0.25, 0.6664]], "relaxed_in": "r²SCAN", "starting_structure": "a calculated one from the Alexandria database"}, "values": {"sites": {"Sn": {"isomer_shift_mm_per_s": 1.75, "quadrupole_splitting_mm_per_s": -0.79, "Vzz_1e21_V_per_m2": 8.56, "asymmetry": 0.85, "Vzz_axis": "towards a neighbouring Zr"}}}, "ground_state": {"method": "r²SCAN", "program": "dft", "energy_above_hull_meV_per_atom": 88, "magnetic_order": "none"}, "notes_on_the_results": {"notes": ["By Löwdin's projections, Sn's valence shell holds 1.32 s and 3.00 p electrons, of which the p orbital along the axis of Vzz holds 0.94 electrons, and the two across it 1.03 each on average. These counts move charge from anions to cations, so they compare only between sites with like neighbours, and to about 0.03 electron. In our tests an imbalance of under 0.2 electron followed the gradient poorly. In a few test crystals an s electron was worth about +3.6 mm/s of shift, and a p electron −0.4."]}, "run_times": {"this_property": ["r²SCAN single point with electric field gradients, 2 runs (8 atoms): 13 s (960 k-points) and 37 s (2,080 k-points) on 16 vCPUs (Intel Xeon).", "r²SCAN single point (8 atoms, 480 k-points): 44 s on 4 vCPUs (Intel Xeon).", "Together these used 16 vCPU-minutes."]}}